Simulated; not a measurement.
{"formula": "BaPt2Sb2", "space_group": "P4/nmm", "property": "Mössbauer parameters", "of": {"nucleus": "121Sb"}, "method": {"name": "r²SCAN", "program": "dft", "known_error": "In our tests its isomer shifts missed 16 measured ones by 0.5 mm/s on average, and its quadrupole couplings missed 83 measured ones of various elements, three of them Sb's, by 10% in the median."}, "notes": ["The parameters are for atoms at rest. Velocities are for the γ ray of 37.13 keV. The coupling is eQVzz, for the ground level's tabulated quadrupole moment Q of −543 mb (Stone, IAEA, INDC(NDS)-0833, 2021). A site's number counts its element's sites in the structure's order.", "The isomer shift is against InSb, from the density at the nucleus by a straight line that is fitted to the measured shifts of 16 sites. In our tests that line put InSb itself at +0.47 mm/s, and not at zero. How well it ranks similar crystals hasn't been tested.", "Spin–orbit coupling is left out, which can move the gradients at and beside Pt and Sb. In our tests it moved some heavy elements' by next to nothing, and Bi's in Bi₂Se₃ by over half."], "structure": {"origin_choice": 2, "cell": {"a": 4.797, "c": 10.578}, "sites": [["Ba", "2c", 0.25, 0.25, 0.2446], ["Pt", "2a", 0.75, 0.25, 0], ["Pt", "2c", 0.25, 0.25, 0.6188], ["Sb", "2b", 0.75, 0.25, 0.5], ["Sb", "2c", 0.25, 0.25, 0.8772]], "relaxed_in": "r²SCAN", "starting_structure": "a guess, made by putting other elements into another crystal's structure, and relaxing or resizing it with learned potentials"}, "values": {"sites": {"Sb1": {"isomer_shift_mm_per_s": -0.35, "quadrupole_coupling_mm_per_s": 7.69, "Vzz_1e21_V_per_m2": -17.5, "asymmetry": 0, "Vzz_axis": "along c"}, "Sb2": {"isomer_shift_mm_per_s": 1.06, "quadrupole_coupling_mm_per_s": -0.85, "Vzz_1e21_V_per_m2": 1.95, "asymmetry": 0, "Vzz_axis": "along c (towards a neighbouring Pt)"}}, "mean_isomer_shift_mm_per_s": 0.35}, "ground_state": {"method": "r²SCAN", "program": "dft", "energy_above_hull_meV_per_atom": 8, "magnetic_order": "none"}, "notes_on_the_results": {"notes": ["By Löwdin's projections, Sb1's valence shell holds 1.63 s and 3.31 p electrons, of which the p orbital along the axis of Vzz holds 1.23 electrons, and the two across it 1.04 each on average; Sb2's valence shell holds 1.57 s and 3.42 p electrons, of which the p orbital along the axis of Vzz holds 1.13 electrons, and the two across it 1.14 each on average. These counts move charge from anions to cations, so they compare only between sites with like neighbours, and to about 0.03 electron. In our tests an imbalance of under 0.2 electron followed the gradient poorly. In a few test crystals an s electron was worth about −19 mm/s of shift, and a p electron +1.", "The remaining notes are on the crystal's structure and ground state.", "The crystal lies 8 meV per atom above another structure of this formula, one from our own calculations in space group C2/m."]}, "run_times": {"this_property": ["r²SCAN single point with electric field gradients, 2 runs (10 atoms): 11 s (768 k-points) and 19 s (1,620 k-points) on 16 vCPUs (AMD EPYC).", "r²SCAN single point (10 atoms, 384 k-points): 38 s on 4 vCPUs (AMD EPYC).", "Together these used 11 vCPU-minutes."]}}